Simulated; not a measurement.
{"formula": "Sr2UO5", "space_group": "P2_1/c", "property": "orbital make-up of the electronic states", "method": {"name": "r²SCAN, with Löwdin's projections of the states", "program": "our DFT code", "known_error": "In our tests on 61 crystals, our DFT code and VASP agreed within 0.05 eV on a centre and 1 point on a share nine times in ten, but another choice of orbitals often changes a share by 10 to 60% of itself, and typically moves a centre by 0.1 eV, or by 0.3 for an early metal's d and 0.7 for a metal's p."}, "notes": ["Our DFT code projects the states on free atoms' orbitals, made orthogonal by Löwdin's method, and our own script averages over energy, so counts and shares are approximate.", "A shell's centre is the mean energy of the middle 80% of its filled states, over all its element's atoms, and its marks are the means around their 10% and 90% points. Its count includes its share of the bonds, so a formally empty shell has one too.", "What a shell has below the lowest energy that is counted, as in the 2s bands of N, O and F, is left out, so its count can be short.", "Energies are from the valence-band top, and states are counted down to −12 eV. A shell may have gaps between its marks, so its centre is a mean and needn't be a level. Weight in a distant band can pull a mark far out, and the centre too.", "In reality the 5f states of U are much changed by spin–orbit coupling and by correlation, which are left out, so their figures are only a rough guide.", "The shares of the highest filled and the lowest empty state are means over any states that are degenerate with them. Those within 0.3 eV can differ, since a flatter band nearby can outweigh that state.", "The rest of the states lies in shells that aren't named, such as most elements' outer s, or in no orbital, as between the atoms. Most metals' empty p shells aren't projected on, so their neighbours' counts and shares take in part of that weight.", "The empty d shell of Sr is projected on for the shares, and not for the counts.", "The d shells of Sr and U are wide enough to take in part of the neighbours' states, so their weight in the filled states can be too high.", "The remaining notes are on the crystal's structure and ground state.", "Where empty 5f levels set the gap, that in r²SCAN can be far narrower than a hybrid functional's, and we haven't tested it against measurement.", "With spin–orbit coupling a gap in r²SCAN is usually too narrow, so it needn't be nearer the real one than the gap without."], "values": {"filled_shells": {"U 6d": {"electrons_per_atom": 1.7, "centre_eV": -2.94, "lower_mark_eV": -3.5, "upper_mark_eV": -1.9}, "U 5f": {"electrons_per_atom": 2.5, "centre_eV": -1.6, "lower_mark_eV": -2.5, "upper_mark_eV": -0.3}, "O 2p": {"electrons_per_atom": 4.8, "centre_eV": -1.76, "lower_mark_eV": -3.2, "upper_mark_eV": -0.4}}, "shares_within_0.3_eV_of_the_valence_band_top_percent": {"O 2p": 77, "U 5f": 11, "Sr 4d": 3, "the rest": 9}, "shares_within_0.3_eV_of_the_conduction_band_bottom_percent": {"U 5f": 98, "Sr 4d": 1, "O 2p": 1}, "shares_of_the_highest_filled_state_percent": {"O 2p": 76, "U 5f": 14, "Sr 4d": 2, "the rest": 8}, "shares_of_the_lowest_empty_state_percent": {"U 5f": 97, "Sr 4d": 1, "O 2p": 1, "the rest": 1}}, "structure": {"cell": {"a": 8.1, "b": 5.678, "c": 11.928, "beta": 108.52}, "sites": [["Sr", "4e", 0.1566, 0.0689, 0.3186], ["Sr", "4e", 0.339, -0.0011, 0.6377], ["U", "2a", 0, 0, 0], ["U", "2b", 0.5, 0, 0], ["O", "4e", 0.0184, 0.2401, 0.6207], ["O", "4e", 0.1081, 0.7086, 0.642], ["O", "4e", 0.2507, 0.1538, 0.9986], ["O", "4e", 0.3948, 0.7019, 0.9262], ["O", "4e", 0.4449, 0.1703, 0.8349]], "relaxed_in": "r²SCAN", "starting_structure": "a calculated one from the Materials Project"}, "ground_state": {"method": "r²SCAN", "program": "our DFT code", "energy_above_hull_meV_per_atom": 0, "magnetic_order": "none"}, "run_times": {"this_property": ["Our DFT code, r²SCAN single point with density of states, 2 runs (32 atoms, 60 k-points, 400-point k-mesh for the density of states): 77 s to 2.0 min each on 16 vCPUs (AMD EPYC).", "Of these, the runs added for the analysis of the shells (methods run: r²SCAN) used 21 vCPU-minutes.", "Of these, the runs added for the analysis of the band edges (methods run: r²SCAN) used 33 vCPU-minutes.", "A calculation may also rest on runs that weren't added for it."]}}